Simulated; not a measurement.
{"fragment": "NH3", "formula": "H3N", "covered_by": "O*, 9 in the cell, or 8.0 a nm²", "face": "Mo(110)", "about": "Part of a network of reactions for the thermal atomic layer deposition of Mo on itself. The slab was cut from the crystal at rev-vdW-DF2's lattice (a = 3.149 Å), and is 6.7 Å thick, with its lowest 50% of atoms held. In rev-vdW-DF2's tests of this slab with Cl, CO and an adatom, a finer k-mesh than the energies' moved an energy of adsorption by up to 0.03 eV (1.5%), a wider cell (where the site was the same) by 0.02 eV (0.8%), and more held layers by 0.02 eV (0.9%), where the percentages are of those energies' mean size. ", "method": "Plane-wave PAW DFT in our DFT code. rev-vdW-DF2 made the structures and vibrations, from starts that learned potentials proposed, and r²SCAN+rVV10, optB88-vdW and RPBE are single points on those structures. optB88-vdW is close kin to rev-vdW-DF2, so their agreement shows little. RPBE has no dispersion, so it binds large fragments too weakly, to the slab and to each other. A star marks what is adsorbed. Energies are electronic, with no zero-point energy unless they say so. PET-MAD ran with D3 dispersion. The slab is Mo64, with its lowest 32 atoms held, in a cell of 1.12 nm² by 22.5 Å, with a dipole correction. Its k-mesh is 2×2 shifted for structures and 3×3 for energies, which are extrapolated from a Gaussian smearing of 0.2 eV. Each energy had a search for lower electronic states. rev-vdW-DF2's also tested for a magnet, and the other methods have spin only where it found one. In a bond or a structure the slab's atoms are marked (s) and the layer's (l), and z is from the slab's highest atom under the layer alone. Atoms count as bonded within 1.22 times the sum of their covalent radii plus 0.1 Å, and hollows of different stacking aren't told apart. Wavenumbers are with the slab held still, so by the reduced mass the stretch of a bond to one of its atoms is too low, by up to about half where that atom is much the lighter. The layer is held still too, so the stretch of a heavy atom's bond to one of its light atoms can be several times too low. The layer's copies are spectators, and whatever the equation names is added to them. Every structure has that same count, which stay whole on the slab but are arranged anew, and its energy is taken against the layer alone, as its own search arranged it, which needn't be the lowest way. What is added can squeeze the spectators into the rest of a small cell, which can cost more than on a wide face at this coverage. Only a metal atom that is added, bare or in a complex, may bond to spectators, and not if one of its ligands is their like. Any other bond to one counts as another species, and so as another step. Whether such a layer would form, or last at a process's temperature, isn't tested here.", "the_layer_alone_in_rev-vdW-DF2": {"copies_by_their_bonds": {"O to 3 Mo": 9}}, "known_errors": ["Against 9 binding energies of H, O and small molecules on Ru, Rh and Ir, derived from measurements, the mean absolute error was 0.33 eV (29% of the mean size) in rev-vdW-DF2, 0.49 (43%) in r²SCAN+rVV10, 0.33 (29%) in optB88-vdW and 0.29 (25%) in RPBE. In rev-vdW-DF2, all of them were too strong. RPBE's error is mostly that of NH₃ and two alkanes, which it binds too weakly or not at all. In rev-vdW-DF2, 7 differences between them of over 0.2 eV (0.61 on average) were 25% off, and 100% had the right sign. So rev-vdW-DF2 missed our pass mark (0.2 eV and 25%, with differences under 50% off and 85% right in sign). Trends between faces are barely tested. No measured case had a halogen, a precursor or a large ligand, or was on Mo or a compound.", "That check is of clean faces. Among spectators only two values were checked, water's binding among O on Ru and CO's barrier to burning among O on Rh (with 0.44 of a layer, against the measured 0.5), and the mean absolute error was 0.18 eV (20% of the mean size) in rev-vdW-DF2, 0.33 (37%) in r²SCAN+rVV10, 0.18 (21%) in optB88-vdW and 0.27 (30%) in RPBE. These are too few for a pass.", "A lower arrangement may exist. A fragment that is no step's reactant has seldom had such a start.", "Of 161 random states and tops on covered faces, a search twice as long from another seed found one lower by over 0.1 eV for 29 (18%), by 1.12 eV at most, and only a higher one for 25. It found one for 1 of the 2 that had none.", "In 14 random cases with no spin in the narrower cells, VASP's r²SCAN+rVV10 gave the saddles' heights over their two ends within 0.008 eV of this program's on average (1.0% of their mean size), and 0.04 eV at worst."], "search": "The learned potential PET-MAD relaxed 56 starts, and then 32 changes to the lowest. Another learned potential relaxed the lowest again. DFT relaxed 3 of the proposed structures.", "reaction": "NH3(g) → NH3*", "its_energy_eV": {"covered": {"rev-vdW-DF2": -1.16, "r²SCAN+rVV10": -1.24, "optB88-vdW": -1.19, "RPBE": -0.6, "range": "0.64 eV, 61% of their mean size (0.08 eV without RPBE)", "signs": "agree"}, "clean": {"rev-vdW-DF2": -1.12, "r²SCAN+rVV10": -1.21, "optB88-vdW": -1.12, "RPBE": -0.67}}, "rise_from_the_clean_face_eV": {"rev-vdW-DF2": -0.04, "r²SCAN+rVV10": -0.03, "optB88-vdW": -0.07, "RPBE": 0.06, "range": "0.13 eV, of values near zero (0.04 eV without RPBE)", "signs": "differ, but only by RPBE's"}, "in_rev-vdW-DF2": {"bonded": "N to 1 Mo", "bonded_on_the_clean_face": "N to 1 Mo", "bonds_to_the_slab_Å": {"N1–Mo(s)": [2.29]}, "own_bonds_Å": {"N1–H2": 1.03, "N1–H3": 1.02, "N1–H4": 1.03}, "bader_charge_e": 0.14, "bader_charges_e": {"N1": -1.06, "H2": 0.41, "H3": 0.38, "H4": 0.41}, "work_function_eV": {"the_layer_alone": 5.43, "with_it": 4.61}, "wavenumbers_cm-1": "118 145 192 328 604 637 1178 1574 1598 3297 3399 3449", "to_the_nearest_spectators_Å": ["H2–O(l) 2.18", "N1–O(l) 2.61", "N1–O(l) 3.50"], "structure_Å": "N1 0.00 0.00 2.31; H2 -0.94 0.36 2.53; H3 0.69 0.65 2.68; H4 0.12 -0.91 2.76; Mo(s) 0.09 -0.46 0.06; O(l) -2.33 1.14 1.04; O(l) -0.33 -2.25 1.04; O(l) 2.42 -2.18 1.03"}, "run_times": ["a search for a fragment's layers with the learned potential PET-MAD (89 atoms): 1,288 s on 16 vCPUs (AMD EPYC).", "anneals by molecular dynamics, and relaxations with a learned potential, and not DFT (73 atoms): 126 s on one shared H100.", "relaxations with a learned potential, and not DFT, 2 runs (73 to 77 atoms): 1 to 2 s each on one shared H100.", "rev-vdW-DF2 relaxation of a slab in our DFT code, 8 runs (73 to 77 atoms): 36 to 113 s each on 16 vCPUs (AMD EPYC).", "rev-vdW-DF2 single point on a slab in our DFT code, with a search for lower electronic states, 3 runs (73 to 77 atoms): 18 to 270 s each on 16 vCPUs (AMD EPYC).", "a search for a fragment's poses with the learned potential PET-MAD (68 atoms): 48 s on 16 vCPUs (AMD EPYC).", "a search for a fragment's poses among spectators with the learned potential PET-MAD (77 atoms): 114 s on 16 vCPUs (AMD EPYC).", "r²SCAN+rVV10 single point on a slab in our DFT code, with a search for lower electronic states, 2 runs (73 to 77 atoms): 95 to 117 s each on 16 vCPUs (AMD EPYC).", "optB88-vdW single point on a slab in our DFT code, with a search for lower electronic states, 2 runs (73 to 77 atoms): 36 to 50 s each on 16 vCPUs (AMD EPYC).", "RPBE single point on a slab in our DFT code, with a search for lower electronic states, 2 runs (73 to 77 atoms): 32 to 47 s each on 16 vCPUs (AMD EPYC).", "rev-vdW-DF2 force constants of an adsorbate by finite differences in our DFT code (77 atoms): 268 s on 16 vCPUs (AMD EPYC)."]}